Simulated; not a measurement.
{"formula": "ScMo5", "space_group": "Cmmm", "property": "Bader charges", "method": {"name": "r²SCAN, with Bader's analysis of the density", "program": "our DFT code", "known_error": "In our tests on over 100 crystals, our DFT code's and VASP's mean charges of an element differed by 0.01 e in the median, and by about 0.3 e at most, in perchlorates, where our DFT code's match a calculation with all the electrons."}, "notes": ["Sites are numbered by element in the order of the structure's list, and are given only where an element's atoms differ by 0.05 e or more.", "A Bader charge is not an oxidation state: in a salt it's usually smaller, and in an alloy it also counts how the atoms share the space.", "Our own script averages the atoms' charges, and gives any maximum of the density on a bond between two like atoms of a non-metal or metalloid to those atoms.", "Electrons between the atoms, as in an electride, count as an atom's unless the density has a maximum there."], "values": {"mean_charges_e": {"Sc": 1.37, "Mo": -0.27}, "charges_of_unlike_sites_e": {"Mo1": -0.36, "Mo2": -0.27, "Mo3": -0.24}, "mean_basin_volumes_Å3": {"Sc": 9.9, "Mo": 17.5}}, "structure": {"cell": {"a": 4.461, "b": 9.676, "c": 4.505}, "sites": [["Sc", "2a", 0, 0, 0], ["Mo", "2c", 0.5, 0, 0.5], ["Mo", "4i", 0, 0.3241, 0], ["Mo", "4j", 0, 0.1724, 0.5]], "relaxed_in": "r²SCAN", "starting_structure": "a calculated one from the Alexandria database"}, "ground_state": {"method": "r²SCAN", "program": "our DFT code", "energy_above_hull_meV_per_atom": 22, "magnetic_order": "none"}, "run_times": {"this_property": ["Our DFT code, r²SCAN single point with Bader charges (6 atoms, 900 k-points): 34 s on 4 vCPUs (AMD EPYC)."]}}